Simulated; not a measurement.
{"formula": "GeV2O4F2", "space_group": "Pnma", "property": "Bader charges", "method": {"name": "r²SCAN+U (U = 1 eV on V), with Bader's analysis of the density", "program": "our DFT code", "known_error": "In our tests on over 100 crystals, our DFT code's and VASP's mean charges of an element differed by 0.01 e in the median, and by about 0.3 e at most, in perchlorates, where our DFT code's match a calculation with all the electrons."}, "notes": ["A Bader charge is not an oxidation state: in a salt it's usually smaller, and in an alloy it also counts how the atoms share the space.", "Our own script averages the atoms' charges, and gives any maximum of the density on a bond between two like atoms of a non-metal or metalloid to those atoms.", "The remaining notes are on the crystal's structure and ground state.", "In our tests on oxides, the gap in r²SCAN with a U missed measured ones by 0.5 eV on average, and was about as often too wide as too narrow.", "r²SCAN+U can choose the wrong magnetic order, or give one to a crystal that really has none."], "structure": {"cell": {"a": 9.4, "b": 8.972, "c": 4.9}, "sites": [["Ge", "4c", 0.058, 0.25, 0.102], ["V", "8d", 0.1302, 0.5849, 0.4106], ["O", "4c", 0.2418, 0.25, 0.0528], ["O", "4c", 0.4662, 0.25, 0.7136], ["O", "8d", 0.0048, 0.0909, 0.2871], ["F", "8d", 0.2523, 0.5633, 0.0891]], "relaxed_in": "r²SCAN+U (U = 1 eV on V)", "starting_structure": "a measured one from the Crystallography Open Database"}, "values": {"mean_charges_e": {"Ge": 2.5, "V": 2.05, "O": -1.27, "F": -0.75}, "mean_basin_volumes_Å3": {"Ge": 7.9, "V": 7.8, "O": 13.5, "F": 12.9}}, "ground_state": {"method": "r²SCAN+U", "program": "our DFT code", "energy_above_hull_meV_per_atom": 0, "magnetic_order": "antiferromagnetic"}, "run_times": {"this_property": ["Our DFT code, r²SCAN+U single point with Bader charges (36 atoms, 96 k-points, spin-polarised): 1.9 min on 16 vCPUs (AMD EPYC)."]}}